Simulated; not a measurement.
{"formula": "Sr3LuIrO6", "space_group": "R-3c", "property": "refractive index and optical absorption", "method": {"name": "r²SCAN by independent particles, moved to HSE06's gap, without excitons, local fields, phonons or spin–orbit coupling", "program": "dft", "known_error": "In our tests on 54 crystals with direct gaps over 1.2 eV, it missed the refractive index measured below the gap by 3% on average, while Abbe numbers were about a quarter too high, and absorption near the edge was often only half the measured."}, "notes": ["If p, d or f levels of Ir form a band edge, spin–orbit coupling mixes them, which can brighten a weak or forbidden transition, though not one that parity forbids, and can shrink the spread between polarisations.", "r²SCAN puts lutetium's filled 4f level too high, so it may form the valence top here or mix into it, where a real crystal's doesn't.", "If this gap lies between the filled and the empty d levels of Ir, excitations within that shell can absorb light far below it.", "The onsets share the error of HSE06's gap. We have no test on such crystals, and in our tests on nine compounds of Pd, Pt or Ir without moments, none an oxide, fluoride or chloride, HSE06 missed the measured gap by 0.3 eV on average, either way.", "The remaining notes are on the crystal's structure and ground state.", "In our tests on compounds of Rh, Ir, Pd, Pt or Au with oxygen or a halogen, the gap in r²SCAN was typically 30 to 50% narrower than HSE06's, which may itself be too wide.", "With spin–orbit coupling a gap in r²SCAN is usually too narrow, so it needn't be nearer the real one than the gap without."], "caution": "Some of these results are doubtful; see the notes after them.", "values": {"refractive_index_at_long_wavelengths": 2.08, "electronic_permittivity": 4.34, "refractive_index_at_589_nm": 2.14, "refractive_index_at_589_nm_by_polarisation": {"across c": 2.08, "along c": 2.24}, "birefringence_at_long_wavelengths": 0.136, "birefringence_at_589_nm": 0.158, "abbe_number": 26, "onset_of_direct_absorption_at_1_per_μm_eV": 3.9, "onset_above_band_gap_eV": 0.14, "onset_of_direct_absorption_at_10_per_μm_eV": 4.22, "direct_absorption_at_589_nm_per_μm": 0, "efficiency_of_an_ideal_solar_cell_0.5_μm_thick_by_direct_absorption_percent": 0.1}, "structure": {"cell": {"a": 9.739, "c": 11.337}, "sites": [["Sr", "18e", 0.369, 0, 0.25], ["Lu", "6a", 0, 0, 0.25], ["Ir", "6b", 0, 0, 0], ["O", "36f", 0.0209, 0.1769, 0.3844]], "relaxed_in": "r²SCAN", "starting_structure": "a guess, made by putting other elements into another crystal's structure, and relaxing or resizing it with learned potentials"}, "ground_state": {"method": "r²SCAN", "program": "dft", "energy_above_hull_meV_per_atom": 0, "magnetic_order": "none"}, "notes_on_the_results": {"notes": ["Every transition is moved up by 0.94 eV, which makes the least direct gap 3.76 eV, as in HSE06. That is also its band gap.", "The transition across r²SCAN's least direct gap, at Γ, is forbidden or nearly so: its Kane energy 2|p|²/m is under 0.01 eV. The first transition at that point whose mean Kane energy is 1 eV or more lies 0.21 eV higher.", "Some polarisation reaches 1 per μm at 3.89 eV, and at 4.08 eV all of them do, a spread of 0.19 eV. By axis, it is first reached at 4.08 eV across c and 3.89 eV along c.", "Up to 11 eV, the mean ε₂, smoothed by 0.1 eV, has 6 peaks, of which the lowest in energy and the most prominent are 2.2 at 4.5 eV, 5.7 at 6.7 eV, 5.4 at 7.3 eV and 6.4 at 8.1 eV.", "Spin–orbit coupling, which is left out, narrows the least direct gap by 0.10 eV, and may move the onsets by as much."]}, "run_times": {"this_property": ["HSE06 single point with band energies (22 atoms, 32 k-points, bands at 1 k-point): 28 s on 16 vCPUs (Intel Xeon).", "r²SCAN single point with independent-particle optics (22 atoms, 54 k-points, 225 bands, k·p interpolation between the k-points): 2.3 min on 4 vCPUs (Intel Xeon).", "r²SCAN single point with independent-particle optics (22 atoms, 54 k-points, 1 k-point for the optics, 85 empty bands): 51 s on 4 vCPUs (Intel Xeon).", "Together these used 20 vCPU-minutes."]}}